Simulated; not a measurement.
{"formula": "SrPd2Sb", "space_group": "R-3m", "property": "Bader charges", "method": {"name": "r²SCAN, with Bader's analysis of the density", "program": "our DFT code", "known_error": "In our tests on over 100 crystals, our DFT code's and VASP's mean charges of an element differed by 0.01 e in the median, and by about 0.3 e at most, in perchlorates, where our DFT code's match a calculation with all the electrons."}, "notes": ["A Bader charge is not an oxidation state: in a salt it's usually smaller, and in an alloy it also counts how the atoms share the space.", "Our own script averages the atoms' charges, and gives any maximum of the density on a bond between two like atoms of a non-metal or metalloid to those atoms.", "Electrons between the atoms, as in an electride, count as an atom's unless the density has a maximum there.", "The values leave out spin–orbit coupling."], "caution": "The crystal's structure or ground state is in some doubt; see the notes after the results.", "structure": {"cell": {"a": 4.613, "c": 15.547}, "sites": [["Sr", "3a", 0, 0, 0], ["Pd", "6c", 0, 0, 0.1979], ["Sb", "3b", 0, 0, 0.5]], "relaxed_in": "r²SCAN", "starting_structure": "a calculated one from the Alexandria database"}, "values": {"mean_charges_e": {"Sr": 1.44, "Pd": -0.63, "Sb": -0.18}, "mean_basin_volumes_Å3": {"Sr": 20.1, "Pd": 23.4, "Sb": 28.7}}, "ground_state": {"method": "r²SCAN", "program": "our DFT code", "energy_above_hull_meV_per_atom": 50, "magnetic_order": "none"}, "notes_on_the_results": {"notes": ["The remaining notes are on the crystal's structure and ground state.", "The crystal lies 50 meV per atom above another structure of this formula, one built by analogy with a form of SrPd₂Ge, in space group Pna2_1."]}, "run_times": {"this_property": ["Our DFT code, r²SCAN single point with Bader charges (4 atoms, 2,560 k-points): 25 s on 4 vCPUs (Intel Xeon)."]}}